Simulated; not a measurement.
{"material": "amorphous Nb₀.₇Al₀.₃O₂.₂ on 4H-SiC", "family": "amorphous insulators on GaN and silicon carbide", "design": {"channel": "4H-SiC", "host": "Nb", "guest": "Al", "share": 0.3, "nitrogen": 0}, "what": "one cell of amorphous Nb₀.₇Al₀.₃O₂.₂", "formula": "Al9Nb21O66", "method": "Quenched from the melt with the learned potential PET-MAD, which also gave the vibrations, and relaxed with its cell in r²SCAN (our DFT code). The gap with vibrations is from one snapshot, so its difference from the gap at rest is noisy. A gap is at Γ. It passes over one filled level for every 20 anions, and up to as many empty ones that are spread over fewer than ten atoms. The number of empty levels that are passed over is 0 in r²SCAN, 0 in HSE06, and in dielectric-dependent PBE0 0 at rest and 2 in the snapshot. So those four gaps may not all end on the same level. With no empty level passed over in each, and the same filled ones, the gaps would be 3.63, 4.71, 5.73 and 5.11 eV. Our DFT code is version 0.2.0, and VASP is version 6.6.1, in our patched build r10. PET-MAD gives forces in two ways, as the gradient of its energy and by a quicker direct prediction, which needn't agree with it. This cell was quenched with the gradient, and the glasses in the method's own check against measurements with the direct forces. The optical permittivity is from r²SCAN in VASP.", "check_against_measurements": {"summary": "Barriers for holes were compared with 18 photoemission values from three groups, mostly of simple oxides on GaN. A change of insulator within one group's values was 0.63 eV off, against 1.03 eV for predicting no change, but among the metal oxides alone it was hardly better than predicting no change. Barriers for electrons failed the same check (1.6 eV off, no better than no change), and oxynitrides, the interface's own dipole and the other properties are unchecked.", "properties": {"barrier for holes": {"bar": "missed, with an error in a change of 0.63 eV, where 0.5 was allowed and predicting no change gives 1.03", "least_change_taken_as_resolved": "0.65 eV"}}, "failed": {"barrier for electrons": "an error in a change of 1.63 eV, against a bar of 0.50 and 1.60 for predicting no change"}}, "known_limit": "Against 12 measured cases on GaN and SiC, ten of this method's conduction edges were within about 0.8 eV, as often high as low. MgO's was about 3 eV too low, and that of an oxide of Al and Ti 1.5 eV too high. So a change in the barrier for electrons between insulators was no better than predicting none.", "caveats": ["By our own rule, a cell is partly crystallised if its cations' strongest Bragg peak is over half a perfect crystal's. Glassy ones have 0.15 to 0.4 of it, and some lie between.", "The hybrid's gaps of these glasses can miss those of real films by about 2 eV either way. Silica's is 9.9 eV against a measured 8.9 (Afanas'ev and Stesmans, 2000), and MgO's barriers on GaN are 2.3 eV for holes and 0.1 for electrons, against a measured 1.2 and 2.8 (Supardan and colleagues, 2019)."], "quench_ps": 13.8, "partly_crystallised": false, "density_g_cm3": 3.756, "optical_permittivity_zz": 3.609, "gap_ev": {"r2scan": 3.627, "hse06": 4.707, "dielectric_dependent_pbe0": 5.728, "dielectric_dependent_pbe0_with_vibrations": 5.534}, "cations": {"Al": {"anions_around": 4.556, "median_bond_angstrom": 1.792}, "Nb": {"anions_around": 5.476, "median_bond_angstrom": 1.959}}, "largest_force_left_ev_angstrom": 0.053, "structure_from_learned_potential": {"lattice_angstrom": [[11.481, 0.0, 0.0], [0.0, 11.481, 0.0], [0.0, 0.0, 11.481]], "sites_fractional": [["O", 0.2153, 0.1837, 0.1487], ["Al", 0.4166, 0.5784, 0.5719], ["O", 0.6208, 0.7058, 0.0414], ["O", 0.3459, 0.3768, 0.9285], ["Nb", 0.9572, 0.0465, 0.8016], ["O", 0.2388, 0.1862, 0.8766], ["O", 0.7504, 0.7246, 0.3062], ["Nb", 0.659, 0.1216, 0.9997], ["O", 0.7917, 0.584, 0.1495], ["O", 0.9316, 0.988, 0.1975], ["O", 0.7705, 0.3832, 0.2633], ["O", 0.4177, 0.4431, 0.4971], ["O", 0.4965, 0.8589, 0.3642], ["O", 0.4869, 0.1721, 0.9816], ["Al", 0.5789, 0.8242, 0.9502], ["Nb", 0.3095, 0.8615, 0.0335], ["O", 0.2426, 0.3028, 0.3663], ["O", 0.6104, 0.4349, 0.0853], ["Nb", 0.6904, 0.5653, 0.001], ["O", 0.7741, 0.9541, 0.3809], ["O", 0.2022, 0.4475, 0.1717], ["O", 0.5391, 0.6511, 0.6347], ["Nb", 0.7352, 0.5627, 0.3127], ["Nb", 0.1502, 0.623, 0.9236], ["Nb", 0.1243, 0.9294, 0.54], ["O", 0.3672, 0.6807, 0.4703], ["O", 0.4364, 0.3272, 0.2432], ["O", 0.8371, 0.4045, 0.9881], ["O", 0.8236, 0.497, 0.4423], ["O", 0.0384, 0.0185, 0.9778], ["O", 0.3592, 0.8259, 0.1837], ["O", 0.6181, 0.9655, 0.9921], ["Nb", 0.8926, 0.0457, 0.3411], ["Al", 0.3964, 0.058, 0.6071], ["O", 0.8408, 0.109, 0.7132], ["Nb", 0.8652, 0.4452, 0.6141], ["O", 0.744, 0.5523, 0.6548], ["O", 0.0506, 0.9819, 0.6917], ["Nb", 0.9046, 0.343, 0.3581], ["O", 0.1772, 0.777, 0.0031], ["O", 0.4294, 0.8279, 0.9305], ["O", 0.483, 0.3458, 0.7664], ["O", 0.6983, 0.8073, 0.5562], ["O", 0.8702, 0.3534, 0.7597], ["Nb", 0.9669, 0.3572, 0.921], ["O", 0.0037, 0.227, 0.2887], ["O", 0.3062, 0.5972, 0.9217], ["O", 0.8159, 0.0899, 0.0243], ["Nb", 0.4078, 0.3085, 0.4145], ["Nb", 0.6015, 0.9188, 0.4751], ["Nb", 0.6837, 0.7025, 0.6797], ["O", 0.5868, 0.5199, 0.3095], ["O", 0.0121, 0.1969, 0.8571], ["O", 0.6704, 0.7897, 0.8283], ["O", 0.348, 0.5394, 0.7016], ["Al", 0.8484, 0.7294, 0.1824], ["Nb", 0.4072, 0.2265, 0.8575], ["O", 0.4864, 0.9333, 0.5851], ["Al", 0.8278, 0.7762, 0.8811], ["O", 0.5725, 0.5452, 0.8783], ["Nb", 0.4211, 0.4866, 0.8367], ["Al", 0.9039, 0.9633, 0.0436], ["O", 0.4025, 0.1766, 0.5059], ["O", 0.8626, 0.7448, 0.7273], ["Nb", 0.3382, 0.7824, 0.3493], ["Al", 0.6828, 0.2151, 0.4782], ["O", 0.8092, 0.1913, 0.3881], ["Al", 0.7621, 0.2389, 0.7368], ["Nb", 0.1464, 0.1447, 0.9984], ["Nb", 0.5959, 0.3407, 0.2154], ["O", 0.723, 0.2946, 0.6011], ["O", 0.0555, 0.2883, 0.0512], ["O", 0.8556, 0.8135, 0.0542], ["O", 0.813, 0.6246, 0.9147], ["Nb", 0.0984, 0.5885, 0.2234], ["O", 0.6255, 0.0773, 0.4925], ["O", 0.5842, 0.2921, 0.3919], ["Nb", 0.1523, 0.3091, 0.231], ["O", 0.094, 0.7013, 0.7969], ["O", 0.949, 0.3349, 0.5145], ["O", 0.0243, 0.449, 0.2973], ["O", 0.2636, 0.0122, 0.0224], ["Al", 0.9994, 0.6981, 0.6779], ["O", 0.6401, 0.1973, 0.1523], ["O", 0.8757, 0.9237, 0.8776], ["O", 0.0625, 0.5981, 0.0669], ["O", 0.4234, 0.1125, 0.744], ["O", 0.2271, 0.8808, 0.4041], ["O", 0.2281, 0.6649, 0.2813], ["O", 0.681, 0.2044, 0.8595], ["O", 0.0693, 0.4753, 0.8787], ["O", 0.9799, 0.695, 0.2563], ["O", 0.0727, 0.7806, 0.5711], ["O", 0.2549, 0.0017, 0.5961], ["O", 0.9805, 0.5504, 0.6355], ["O", 0.0165, 0.0125, 0.4463]]}, "structure_after_r2scan": {"lattice_angstrom": [[10.949, -0.435, 0.061], [-0.435, 11.235, -0.028], [0.061, -0.028, 11.699]], "sites_fractional": [["O", 0.2263, 0.1666, 0.1685], ["Al", 0.39, 0.5724, 0.5801], ["O", 0.6414, 0.6729, 0.0498], ["O", 0.3872, 0.3509, 0.9049], ["Nb", 0.9063, 0.0944, 0.7908], ["O", 0.2639, 0.1514, 0.891], ["O", 0.7901, 0.7352, 0.2833], ["Nb", 0.6492, 0.1185, 0.0141], ["O", 0.8201, 0.5755, 0.1412], ["O", 0.8834, 0.0123, 0.18], ["O", 0.7727, 0.384, 0.2579], ["O", 0.4266, 0.4769, 0.469], ["O", 0.5258, 0.7851, 0.3936], ["O", 0.4786, 0.0899, 0.9738], ["Al", 0.6076, 0.8088, 0.9898], ["Nb", 0.3222, 0.8374, 0.0937], ["O", 0.2274, 0.3076, 0.3706], ["O", 0.6093, 0.4142, 0.0645], ["Nb", 0.7192, 0.5434, 0.9861], ["O", 0.7373, 0.9669, 0.3834], ["O", 0.2342, 0.4438, 0.1654], ["O", 0.5058, 0.6377, 0.6726], ["Nb", 0.7522, 0.5712, 0.2964], ["Nb", 0.1738, 0.5947, 0.9127], ["Nb", 0.1007, 0.9625, 0.5519], ["O", 0.3143, 0.6869, 0.5218], ["O", 0.4246, 0.3258, 0.2365], ["O", 0.8417, 0.4008, 0.9861], ["O", 0.8369, 0.5104, 0.4251], ["O", 0.0242, 0.0404, 0.9809], ["O", 0.3704, 0.8614, 0.2404], ["O", 0.6777, 0.95, 0.0346], ["Nb", 0.8791, 0.062, 0.3281], ["Al", 0.4093, 0.0709, 0.5777], ["O", 0.7713, 0.1456, 0.7264], ["Nb", 0.8534, 0.4566, 0.6098], ["O", 0.7326, 0.5772, 0.6162], ["O", 0.9962, 0.0417, 0.6649], ["Nb", 0.9062, 0.3535, 0.3593], ["O", 0.2274, 0.6901, 0.0667], ["O", 0.4523, 0.8267, 0.9971], ["O", 0.5309, 0.3301, 0.7419], ["O", 0.6617, 0.8281, 0.6031], ["O", 0.8171, 0.3967, 0.7547], ["Nb", 0.9951, 0.3687, 0.946], ["O", 0.9926, 0.2235, 0.2856], ["O", 0.3416, 0.5835, 0.8877], ["O", 0.8172, 0.1284, 0.9711], ["Nb", 0.4013, 0.3272, 0.4092], ["Nb", 0.6011, 0.9069, 0.4767], ["Nb", 0.669, 0.6945, 0.7048], ["O", 0.5926, 0.5186, 0.2816], ["O", 0.9928, 0.2386, 0.838], ["O", 0.6729, 0.784, 0.853], ["O", 0.3376, 0.4692, 0.6851], ["Al", 0.8797, 0.7302, 0.1542], ["Nb", 0.4454, 0.1963, 0.8496], ["O", 0.4208, 0.9291, 0.5035], ["Al", 0.8416, 0.7852, 0.8814], ["O", 0.615, 0.5437, 0.8457], ["Nb", 0.4459, 0.471, 0.8052], ["Al", 0.8672, 0.9836, 0.0246], ["O", 0.3904, 0.2128, 0.5177], ["O", 0.8594, 0.7441, 0.7343], ["Nb", 0.3304, 0.7965, 0.404], ["Al", 0.6609, 0.2139, 0.4794], ["O", 0.7961, 0.1977, 0.3941], ["Al", 0.6905, 0.2834, 0.7377], ["Nb", 0.1702, 0.116, 0.0172], ["Nb", 0.5914, 0.348, 0.2082], ["O", 0.707, 0.3151, 0.5848], ["O", 0.078, 0.2746, 0.0537], ["O", 0.8753, 0.8221, 0.0348], ["O", 0.8488, 0.6284, 0.9174], ["Nb", 0.1373, 0.5879, 0.2012], ["O", 0.5831, 0.0799, 0.5258], ["O", 0.5741, 0.2866, 0.3804], ["Nb", 0.1601, 0.3051, 0.2249], ["O", 0.1026, 0.7064, 0.8253], ["O", 0.9488, 0.3504, 0.5126], ["O", 0.0377, 0.4504, 0.279], ["O", 0.2344, 0.9612, 0.0508], ["Al", 0.0077, 0.7036, 0.7016], ["O", 0.6376, 0.1899, 0.1572], ["O", 0.8622, 0.9434, 0.8619], ["O", 0.0683, 0.5224, 0.036], ["O", 0.442, 0.0973, 0.7255], ["O", 0.1976, 0.8814, 0.4231], ["O", 0.2463, 0.6587, 0.3018], ["O", 0.6314, 0.225, 0.8824], ["O", 0.1046, 0.4588, 0.8384], ["O", 0.0249, 0.7024, 0.2038], ["O", 0.0743, 0.8151, 0.6141], ["O", 0.2429, 0.0366, 0.5961], ["O", 0.9857, 0.5624, 0.6399], ["O", 0.9978, 0.0095, 0.4205]]}, "run_times": ["r²SCAN and HSE06 on the channel's crystal in our DFT code (8 atoms): 8 s on 16 vCPUs (Intel Xeon).", "melt and quench of the insulator on the channel with PET-MAD, 10 runs (276 atoms): 1,043 to 2,283 s each on 16 vCPUs (AMD EPYC).", "r²SCAN relaxation of the stack in our DFT code, 10 runs (372 atoms): 255 to 457 s each on 16 vCPUs (AMD EPYC, Intel Xeon).", "melt, quench and vibrations of the glass with PET-MAD, on its energy's gradient, 6 runs (96 atoms): 3,819 to 3,945 s each on 4 vCPUs (AMD EPYC).", "r²SCAN relaxation of the glass in our DFT code, 6 runs (96 atoms): 129 to 460 s each on 16 vCPUs (AMD EPYC, Intel Xeon).", "levels of the glass in our DFT code, once with HSE06 and twice with dielectric-dependent PBE0, 6 runs (96 atoms): 182 to 456 s each on 16 vCPUs (AMD EPYC, Intel Xeon)."]}